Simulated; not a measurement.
{"reaction": "SbCl2(OiPr) → SbCl2 + OiPr", "what": "Loss of OiPr from dichloro(isopropoxo)antimony as a radical, in the gas", "ligands": {"OiPr": "isopropoxo"}, "about": "Each species is calculated as one uncharged molecule in vacuum, in its lowest form found, whatever its form in a real solid, liquid or vapour. Molecules are chosen to fill series, and some have never been made.", "series": ["Loss of OiPr from MCl2(OiPr) as a radical, in the gas", "Loss of X from SbCl2X as a radical, in the gas", "Loss of OiPr from Sb(OiPr)Z2 as a radical, in the gas"], "method": {"program": "The DFT code, in Gaussian basis sets, with all electrons and scalar relativity (X2C).", "structures": "Shapes, conformers and spins were searched with the learned potential OrbMol-v2. The lowest few of each spin were then relaxed in PBE0-D3(BJ), which also gave the harmonic vibrations. That used x2c-TZVPPall on C and H, and the energies' basis on other atoms.", "energies": "Single points on those structures, each with a search for lower electronic states, in x2c-TZVPPall (quadruple zeta from K on) with added diffuse functions, and with no counterpoise correction. Open shells are unrestricted, and so is a singlet where that lowers it. Each species has the spin that is lowest in ωB97M-V, which is the main method. ωB97M(2) is a double hybrid.", "CCSD(T)": "On restricted Hartree–Fock orbitals, in x2c-TZVPPall, plus MP2's change on going to x2c-QZVPPall with added diffuse functions. Hf to Hg instead have cc-pwCVTZ-PP and cc-pwCVQZ-PP, with core potentials. The valence is correlated, with any shells just under it, and the rest is frozen. It isn't extrapolated to a complete basis.", "thermal_terms": "An ideal gas at 1 bar, of rigid rotors with PBE0-D3(BJ)'s unscaled harmonic vibrations. The entropy of modes under about 100 cm⁻¹ is damped by Grimme's formula. Only one conformer counts, so entropies and free energies of floppy molecules are rough. All the methods share these terms, and the spin–orbit shift.", "charges_and_bond_orders": "Intrinsic charges and spin populations come from the DFT code's own form of intrinsic atomic orbitals, and bond orders are Wiberg–Mayer indices in similar orbitals.", "spin_orbit_coupling": "Its shift is that of self-consistent two-component PBE0, in a triple-zeta basis with spin–orbit core potentials on heavy atoms. A light degenerate radical has its first-order lowering instead, and a free F, Cl or Br atom has its hydride's shift plus that lowering (an atom's from the DFT code's built-in PBE atom)."}, "check_against_measurements": "This reaction counts as unchecked, as the check had too few cases like it. On 36 measured main-group bond enthalpies (nearly all to H, halogens or alkyls, and none of them to Ga or In), ωB97M-V is off by a mean of 10 kJ/mol (3.1%), and passes the marks that were set beforehand.", "check_of_the_search": "Of 139 random reactions that were searched again, with 2.5 times the effort and other random starts, 0 of 263 species and 2 of 32 saddles came out over 4 kJ/mol lower. The largest fall in a barrier was 41 kJ/mol (13%). The reaction enthalpies moved by a mean of 0.1 kJ/mol (0.04%). That leaves out 1 whose repeat hadn't ended.", "products_less_reactants": {"enthalpy_at_298_K_kJ_per_mol": {"ωB97M-V": 309.4, "PBE0-D3(BJ)": 297.2, "r²SCAN-D4": 295.9, "ωB97M(2)": 323.2, "CCSD(T)": 320.5}, "agreement": "The 5 values agree on its sign. They span 27 kJ/mol, or 9% of ωB97M-V's.", "its_parts_kJ_per_mol": {"ωB97M-V electronic energy": 321.5, "spin–orbit shift": -1.8, "PBE0-D3(BJ) zero-point energy": -10.6, "heating to 298 K": 0.4}, "PBE0-D3(BJ)_entropy_at_298_K_J_per_mol_K": 187, "ωB97M-V_Gibbs_energy_at_1_bar_kJ_per_mol": {"298 K": 254, "500 K": 214, "700 K": 174}, "D3(BJ)_dispersion's_part_of_PBE0's_value_kJ_per_mol": 15.2}, "the_broken_bond_in_PBE0-D3(BJ)": {"ligand": "OiPr", "distances_Å": {"Sb–O": 1.919}, "bond_order": 0.83, "relaxed_force_constant_N_per_m": 356, "ligand's_intrinsic_charge_e": -0.43, "ligand's_Bader_charge_e": -0.59, "electronic_energy_to_part_the_unrelaxed_fragments_kJ_per_mol": 317, "their_relaxation_afterwards_kJ_per_mol": {"the rest": -1, "the ligand": -8}}, "ceilings_on_the_rate": {"method": "A rough ceiling, as no path was searched: the equilibrium constant, times the rate at which the two products would rejoin if every collision of hard spheres 5 Å across did so, and at most kT/h. A barrier to rejoining, a change of spin or the need to line up makes the real rate lower, perhaps by powers of ten. It's the forward rate alone, in the high-pressure limit, so a small molecule at a reactor's pressure can be far slower, and a surface far faster. The rates aren't checked against measurements, and an error of 10 kJ/mol changes one 8-fold at 300 °C. The methods share their entropies, whose error can be tenfold too, and isn't in the spread.", "200 °C": {"log10_of_the_rate_per_s": {"ωB97M-V": -14.4, "PBE0-D3(BJ)": -13.1, "r²SCAN-D4": -12.9, "ωB97M(2)": -15.9, "CCSD(T)": -15.7}, "spread_across_methods_in_powers_of_ten": 3.0, "in_ωB97M-V": {"set_by": "the products' parting", "ΔH_kJ_per_mol": 308, "log10_of_the_prefactor_of_exp(−ΔH/RT)_per_s": 19.5}}, "300 °C": {"log10_of_the_rate_per_s": {"ωB97M-V": -8.5, "PBE0-D3(BJ)": -7.3, "r²SCAN-D4": -7.2, "ωB97M(2)": -9.7, "CCSD(T)": -9.5}, "spread_across_methods_in_powers_of_ten": 2.5, "in_ωB97M-V": {"set_by": "the products' parting", "ΔH_kJ_per_mol": 306, "log10_of_the_prefactor_of_exp(−ΔH/RT)_per_s": 19.5}}, "400 °C": {"log10_of_the_rate_per_s": {"ωB97M-V": -4.3, "PBE0-D3(BJ)": -3.3, "r²SCAN-D4": -3.2, "ωB97M(2)": -5.3, "CCSD(T)": -5.1}, "spread_across_methods_in_powers_of_ten": 2.1, "in_ωB97M-V": {"set_by": "the products' parting", "ΔH_kJ_per_mol": 305, "log10_of_the_prefactor_of_exp(−ΔH/RT)_per_s": 19.4}}}, "species": [{"species": "SbCl2(OiPr)", "name": "dichloro(isopropoxo)antimony", "formula": "C3H7Cl2OSb", "spin": "singlet", "starts_relaxed": {"by the learned potential": 32, "by DFT, until clearly higher": 2}, "in_PBE0-D3(BJ)": {"bonds_to_the_centre": [{"ligand": "Cl", "count": 2, "distances_Å": {"Sb–Cl": 2.354}, "bond_order": 0.82, "relaxed_force_constant_N_per_m": 201, "ligand's_intrinsic_charge_e": -0.39}, {"ligand": "OiPr", "count": 1, "distances_Å": {"Sb–O": 1.919}, "bond_order": 0.83, "relaxed_force_constant_N_per_m": 356, "ligand's_intrinsic_charge_e": -0.43}], "angles_degrees": {"Cl–Sb–Cl": [95], "Cl–Sb–O": [98]}, "centre's_charge_e": {"intrinsic": 1.21, "Bader": 1.72}, "dipole_moment_D": 1.64, "highest_filled_level_eV": -8.4, "orbital_gap_eV": 6.85, "zero_point_energy_kJ_per_mol": 263.8, "entropy_at_298_K_J_per_mol_K": 423, "strongest_harmonic_infrared_bands_[cm⁻¹,km/mol]": [[345, 78], [873, 46], [987, 153], [1135, 96], [3137, 67]], "atoms_Å": "Sb 0.000 0.000 0.000; Cl 0.061 2.176 -0.896; Cl 2.235 -0.519 -0.527; C -1.594 -0.144 -3.626; C -0.439 -0.742 -2.854; C -0.022 -2.103 -3.366; O -0.841 -0.882 -1.482; H -1.326 -0.027 -4.678; H -2.469 -0.794 -3.562; H -1.855 0.835 -3.225; H 0.418 -0.062 -2.912; H -0.854 -2.806 -3.295; H 0.814 -2.491 -2.784; H 0.286 -2.035 -4.411"}}, {"species": "SbCl2", "name": "antimony dichloride", "formula": "Cl2Sb", "spin": "doublet", "⟨S²⟩_in_ωB97M-V": 0.754, "starts_relaxed": {"by the learned potential": 8, "by DFT, until clearly higher": 3}, "in_PBE0-D3(BJ)": {"bonds_to_the_centre": [{"ligand": "Cl", "count": 2, "distances_Å": {"Sb–Cl": 2.336}, "bond_order": 0.94, "relaxed_force_constant_N_per_m": 220, "ligand's_intrinsic_charge_e": -0.35}], "angles_degrees": {"Cl–Sb–Cl": [98]}, "centre's_charge_e": {"intrinsic": 0.7, "Bader": 1.08}, "centre's_intrinsic_spin_population": 0.9, "dipole_moment_D": 2.43, "highest_filled_level_eV": -6.36, "orbital_gap_eV": 3.0, "zero_point_energy_kJ_per_mol": 5.2, "entropy_at_298_K_J_per_mol_K": 310, "strongest_harmonic_infrared_bands_[cm⁻¹,km/mol]": [[126, 2], [361, 79], [379, 32]], "atoms_Å": "Sb 0.000 0.000 0.000; Cl 1.176 -1.853 0.801; Cl -2.117 -0.566 0.812"}}, {"species": "OiPr", "name": "isopropoxyl radical", "formula": "C3H7O", "smiles": "CC(C)[O]", "spin": "doublet", "⟨S²⟩_in_ωB97M-V": 0.754}], "run_times": ["search over shapes, conformers and spins, with the learned potential OrbMol-v2, 3 runs (3 to 14 atoms): 14 to 99 s each on 4 vCPUs (AMD EPYC).", "PBE0-D3(BJ) relaxations and vibrations, in the DFT code (14 atoms): 220 s on 8 vCPUs (AMD EPYC).", "single points in four functionals, with PBE0's charges and bond orders, in the DFT code (14 atoms): 123 s on 8 vCPUs (AMD EPYC).", "PBE0-D3(BJ) relaxations and vibrations, in the DFT code, 2 runs (3 to 11 atoms): 35 to 115 s each on 4 vCPUs (AMD EPYC).", "single points in four functionals, with PBE0's charges and bond orders, in the DFT code, 2 runs (3 to 11 atoms): 29 to 49 s each on 4 vCPUs (AMD EPYC).", "PBE0 single points without and with spin–orbit coupling, in the DFT code, 3 runs (3 to 14 atoms): 18 to 33 s each on 4 vCPUs (AMD EPYC).", "CCSD(T) in a triple-zeta basis, and MP2 in a quadruple-zeta one, in the DFT code (14 atoms): 191 s on 16 vCPUs (AMD EPYC).", "CCSD(T) in a triple-zeta basis, and MP2 in a quadruple-zeta one, in the DFT code, 2 runs (3 to 11 atoms): 17 to 95 s each on 8 vCPUs (AMD EPYC).", "PBE0-D3(BJ) single points of the two unrelaxed fragments, in the DFT code (11 atoms): 14 s on 4 vCPUs (AMD EPYC)."]}